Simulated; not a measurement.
{"material": "Li3Zn2Sn4", "space_group": "P6_3/mmc (194)", "method": "Plane-wave PAW DFT in our DFT code, on a perfect, fully ordered crystal, which may really be disordered, or stable only at another pressure or temperature. The main method, r²SCAN, relaxed it at 0 K within its space group, and searched its primitive cell for a lower electronic or magnetic state. Its Fermi surface is in r²SCAN, PBEsol, LAK (the meta-GGA of Lebeda, Aschebrock and Kümmel), HSE06 and r²SCAN with spin–orbit coupling, all from that structure and any moments, with no further search. Spin–orbit coupling is left out unless it's named. The interpolated bands were cut into sheets at a row of energies, for a thermal mean at 295 K, and Chambers's formula was summed over the electrons' semiclassical orbits on them, without magnetic breakdown. Except in any section on phonons, the scattering isn't calculated. Every state is assumed to have either the same mean free path λ or the same relaxation time, whose size then cancels from the weak-field Hall coefficient. In r²SCAN, PBEsol, LAK, HSE06 and r²SCAN with spin–orbit coupling the sheets are the program's coarser ones, since the run with the usual ones failed. The Hall tensors for assumed scattering in r²SCAN, PBEsol, LAK, HSE06 and r²SCAN with spin–orbit coupling, at 295 K, and any bands' parts of them, come instead from further runs, in which our own code summed the weak-field limit of Chambers's formula over the sheets' triangles, with no orbits. Those sheets were cut at the usual accuracy, though in r²SCAN, PBEsol, LAK, HSE06 and r²SCAN with spin–orbit coupling without the program's optional refinement.", "definitions": "The Hall tensor R is that of E = (R B) × J, and is negative for electrons. Its mean is a third of its trace. The Hall density is 1/|eR|, from that mean, and counts the carriers only for a single round pocket. ρλ is the resistivity times an equal path, and its mean is that of the mean conductivity. The Hall mobility is the size of the mean R over the mean resistivity, so in an anisotropic metal it mixes directions. It's left out where the anisotropy is extreme, or puts it above the mobility for every choice of axes. The ballistic conductance is per area of the named plane. x lies along a, y in the plane of a and b, and z at right angles to both.", "tests": "Our tests, as shares of a Hall tensor's largest component (or of 0.5e-10 m³/C, if that is more), for assumed scattering: in the main method, finer meshes and sheets moved about 4,000 metals' tensors at 0 K by a median 0.3%, about one in 100 by over 10%, and the worst by 56%. Our own sum over the triangles stands in for the orbits where the usual sheets failed, where ρλ differs over tenfold between directions, or where the tensors at 0 and 295 K lie very far apart. In PBEsol, VASP with BoltzTraP2 repeated 131 cells of up to 8 atoms within a median 2.5% for equal paths and 5% for equal times, though a tenth were over about 20% off, and the worst 73%. The finer settings moved the mean transverse magnetoresistance at 100 T nm by a median 0.3% of itself and up to 20%, where it's over 0.001%. HSE06's k-mesh is twice as coarse as the others', and neither it nor the phonons' meshes were tested.", "lab_check": "Our Hall coefficients missed their lab check, which was fixed beforehand for equal paths. In 15 nonmagnetic compounds at room temperature, two of them silicides and none an aluminide, the main method's differed from the measured ones by a median 59%, with one sign wrong, and 5 of 14 elements' signs were wrong too. For equal times the compounds' differed by 57%, with no sign wrong. With the phonons' own scattering they differed by 39%, with no sign wrong, in the 14 that gave a value. Most of the measurements are of films or were read off figures, and three doubtful ones were left out. Other studies of three of our worst misses, which we looked for only afterwards, differ from those used by up to tenfold and lie nearer to ours, so these figures may overstate our errors up to twofold.", "doubts": ["Some of these results are doubtful; see the notes after them."], "with_the_phonons'_scattering": "Its phonons weren't calculated, so its stability is unchecked too.", "Hall_coefficient_at_295_K_for_assumed_scattering_1e-10_m3_C": {"r²SCAN": {"equal_mean_free_paths": {"field along a": 11.2, "field along c": 13.8, "mean": 12.1}, "equal_relaxation_times": {"field along a": 16.0, "field along c": 14.4, "mean": 15.5}}, "PBEsol": {"equal_mean_free_paths": {"field along a": 11.2, "field along c": 13.3, "mean": 11.9}, "equal_relaxation_times": {"field along a": 15.7, "field along c": 13.9, "mean": 15.1}}, "LAK": {"equal_mean_free_paths": {"field along a": 11.3, "field along c": 13.7, "mean": 12.1}, "equal_relaxation_times": {"field along a": 16.0, "field along c": 13.9, "mean": 15.3}}, "HSE06": {"equal_mean_free_paths": {"field along a": 11.5, "field along c": 13.8, "mean": 12.3}, "equal_relaxation_times": {"field along a": 16.5, "field along c": 13.9, "mean": 15.6}}, "r²SCAN with spin–orbit coupling": {"equal_mean_free_paths": {"field along a": 12.1, "field along c": 13.7, "mean": 12.6}, "equal_relaxation_times": {"field along a": 15.9, "field along c": 12.4, "mean": 14.8}}}, "its_mean_for_equal_paths": {"sign": "All 5 methods with a value have it positive, though they share that assumption.", "range_across_methods_1e-10_m3_C": 0.7, "as_percent_of_their_mean_size": 5.7}, "from_that_mean": {"r²SCAN": {"sign": "as of holes", "Hall_density_1e22_per_cm3": 0.516, "Hall_density_per_atom": 0.112, "Hall_mobility_for_each_nm_of_path_cm2_V_s": 3.76}, "PBEsol": {"sign": "as of holes", "Hall_density_1e22_per_cm3": 0.524, "Hall_density_per_atom": 0.113, "Hall_mobility_for_each_nm_of_path_cm2_V_s": 3.75}, "LAK": {"sign": "as of holes", "Hall_density_1e22_per_cm3": 0.516, "Hall_density_per_atom": 0.112, "Hall_mobility_for_each_nm_of_path_cm2_V_s": 3.79}, "HSE06": {"sign": "as of holes", "Hall_density_1e22_per_cm3": 0.508, "Hall_density_per_atom": 0.11, "Hall_mobility_for_each_nm_of_path_cm2_V_s": 3.82}, "r²SCAN with spin–orbit coupling": {"sign": "as of holes", "Hall_density_1e22_per_cm3": 0.494, "Hall_density_per_atom": 0.107, "Hall_mobility_for_each_nm_of_path_cm2_V_s": 3.7}}, "by_band_in_r²SCAN_for_equal_paths": {"about": "The bands near the Fermi level, upwards in energy, but for those with next to no part. Two that a screw axis sticks together on a face of the zone count as one.", "bands": [{"percent_of_the_conductivity": 2.6, "part_of_the_mean_Hall_coefficient_1e-10_m3_C": 1.51}, {"percent_of_the_conductivity": 8.6, "part_of_the_mean_Hall_coefficient_1e-10_m3_C": 2.12}, {"percent_of_the_conductivity": 15.6, "part_of_the_mean_Hall_coefficient_1e-10_m3_C": 2.31}, {"percent_of_the_conductivity": 30.3, "part_of_the_mean_Hall_coefficient_1e-10_m3_C": 3.16}, {"percent_of_the_conductivity": 42.9, "part_of_the_mean_Hall_coefficient_1e-10_m3_C": 2.99}]}, "magnetoresistance": {"about": "The rise of the resistivity in a field, in % and to no finer than 0.001, for equal paths. It depends only on the field times the path. A mean is over fields and currents along x, y and z. These values have no lab check.", "transverse_mean": {"r²SCAN": {"100 T nm": 3.6, "1000 T nm": 64.0}, "PBEsol": {"100 T nm": 3.8, "1000 T nm": 65.0}, "LAK": {"100 T nm": 3.5, "1000 T nm": 65.0}, "HSE06": {"100 T nm": 3.6, "1000 T nm": 65.0}, "r²SCAN with spin–orbit coupling": {"100 T nm": 5.0, "1000 T nm": 130.0}}, "longitudinal_mean": {"r²SCAN": {"100 T nm": 1.1, "1000 T nm": 12.0}, "PBEsol": {"100 T nm": 1.3, "1000 T nm": 13.0}, "LAK": {"100 T nm": 1.1, "1000 T nm": 13.0}, "HSE06": {"100 T nm": 1.2, "1000 T nm": 13.0}, "r²SCAN with spin–orbit coupling": {"100 T nm": 0.8, "1000 T nm": 8.8}}, "in_r²SCAN_at_100_T_nm": {"field along x": {"current along x": 0.72, "current along y": 0.97, "current along z": 7.2}, "field along y": {"current along x": 0.96, "current along y": 0.72, "current along z": 7.2}, "field along z": {"current along x": 2.5, "current along y": 2.5, "current along z": 1.9}}}, "Fermi_surface": {"r²SCAN": {"rho_lambda_1e-16_ohm_m2": {"along a": 27.2, "along c": 50.3, "mean": 32.1}, "mean_speed_1e5_m_s": 6.83, "ballistic_conductance_1e15_S_m2": {"(0001)": 0.174, "(10-10)": 0.261, "(11-20)": 0.257, "(10-11)": 0.259}}, "PBEsol": {"rho_lambda_1e-16_ohm_m2": {"along a": 27.1, "along c": 48.1, "mean": 31.7}, "mean_speed_1e5_m_s": 6.6, "ballistic_conductance_1e15_S_m2": {"(0001)": 0.179, "(10-10)": 0.263, "(11-20)": 0.259, "(10-11)": 0.26}}, "LAK": {"rho_lambda_1e-16_ohm_m2": {"along a": 27.0, "along c": 50.1, "mean": 31.9}, "mean_speed_1e5_m_s": 7.0, "ballistic_conductance_1e15_S_m2": {"(0001)": 0.174, "(10-10)": 0.263, "(11-20)": 0.258, "(10-11)": 0.261}}, "HSE06": {"rho_lambda_1e-16_ohm_m2": {"along a": 27.2, "along c": 50.8, "mean": 32.1}, "mean_speed_1e5_m_s": 7.34, "ballistic_conductance_1e15_S_m2": {"(0001)": 0.172, "(10-10)": 0.262, "(11-20)": 0.256, "(10-11)": 0.259}}, "r²SCAN with spin–orbit coupling": {"rho_lambda_1e-16_ohm_m2": {"along a": 27.8, "along c": 63.8, "mean": 34.2}, "mean_speed_1e5_m_s": 6.35, "ballistic_conductance_1e15_S_m2": {"(0001)": 0.144, "(10-10)": 0.251, "(11-20)": 0.248, "(10-11)": 0.248}}}, "at_0_K": {"Hall_coefficient_1e-10_m3_C": {"r²SCAN": {"equal_mean_free_paths": {"field along a": 11.1, "field along c": 13.8, "mean": 12.0}, "equal_relaxation_times": {"field along a": 15.9, "field along c": 14.7, "mean": 15.5}}}, "largest_change_of_a_component_with_finer_meshes_and_sheets_in_r²SCAN": {"equal_mean_free_paths": {"1e-10_m3_C": 0.041, "percent_of_the_largest_component": 0.3}, "equal_relaxation_times": {"1e-10_m3_C": 0.006, "percent_of_the_largest_component": 0.0}}}, "copper_calculated_likewise": {"Hall_coefficient_at_295_K_1e-10_m3_C": {"with_the_phonons'_scattering": {"r²SCAN": -0.399, "PBEsol": -0.389, "RPBE": -0.477}, "equal_mean_free_paths": {"r²SCAN": -0.357, "PBEsol": -0.358, "LAK": -0.35, "HSE06": -0.375}, "equal_relaxation_times": {"r²SCAN": -0.452, "PBEsol": -0.453, "LAK": -0.444, "HSE06": -0.472}}, "transverse_magnetoresistance_at_100_T_nm_percent": {"r²SCAN": 0.027, "PBEsol": 0.027, "LAK": 0.027, "HSE06": 0.028}}, "structure_in_r²SCAN": {"conventional_cell": {"lengths_A": [4.5087, 4.5087, 22.1283], "angles_deg": [90.0, 90.0, 120.0]}, "primitive_vectors_A": [[4.5087, 0.0, 0.0], [-2.2544, 3.9047, 0.0], [0.0, 0.0, 22.1283]], "fractional_sites": [["Li", 0.3333, 0.6667, 0.25], ["Li", 0.6667, 0.3333, 0.75], ["Li", 0.3333, 0.6667, 0.1071], ["Li", 0.6667, 0.3333, 0.6071], ["Li", 0.6667, 0.3333, 0.8929], ["Li", 0.3333, 0.6667, 0.3929], ["Zn", 0.3333, 0.6667, 0.6528], ["Zn", 0.6667, 0.3333, 0.1528], ["Zn", 0.6667, 0.3333, 0.3472], ["Zn", 0.3333, 0.6667, 0.8472], ["Sn", 0.0, 0.0, 0.1833], ["Sn", 0.0, 0.0, 0.6833], ["Sn", 0.0, 0.0, 0.8167], ["Sn", 0.0, 0.0, 0.3167], ["Sn", 0.3333, 0.6667, 0.5288], ["Sn", 0.6667, 0.3333, 0.0288], ["Sn", 0.6667, 0.3333, 0.4712], ["Sn", 0.3333, 0.6667, 0.9712]]}, "notes_on_the_results": {"doubts": ["In HSE06 the program warned of a possible lower state, with a gap or unpaired spins, though true metals can get that warning too. None was searched for."]}, "run_times": ["r²SCAN relaxation of the crystal, with a search for lower electronic states, in our DFT code (18 atoms): 58 s on 32 vCPUs (AMD EPYC).", "r²SCAN Fermi sheets at 295 K, with their orbits in a magnetic field, in our DFT code, in which at least one calculation stopped for want of memory: 173 s on 16 vCPUs (Intel Xeon).", "r²SCAN Fermi sheets at 295 K, with their orbits in a magnetic field, in our DFT code (18 atoms): 81 s on 16 vCPUs (AMD EPYC 9755).", "r²SCAN Fermi sheets at 0 K, with their orbits in a magnetic field, in our DFT code, 2 runs (18 atoms): 50 to 166 s each on 16 vCPUs (Intel Xeon).", "PBEsol Fermi sheets at 295 K, with their orbits in a magnetic field, in our DFT code, in which at least one calculation stopped for want of memory: 323 s on 16 vCPUs (Intel Xeon).", "PBEsol Fermi sheets at 295 K, with their orbits in a magnetic field, in our DFT code (18 atoms): 57 s on 16 vCPUs (AMD EPYC).", "LAK Fermi sheets at 295 K, with their orbits in a magnetic field, in our DFT code, in which at least one calculation stopped for want of memory: 121 s on 16 vCPUs (Intel Xeon).", "LAK Fermi sheets at 295 K, with their orbits in a magnetic field, in our DFT code (18 atoms): 40 s on 16 vCPUs (Intel Xeon).", "HSE06 Fermi sheets at 295 K, with their orbits in a magnetic field, in our DFT code, in which at least one calculation stopped for want of memory: 177 s on 16 vCPUs (Intel Xeon).", "HSE06 Fermi sheets at 295 K, with their orbits in a magnetic field, in our DFT code (18 atoms): 49 s on 16 vCPUs (AMD EPYC).", "r²SCAN with spin–orbit coupling Fermi sheets at 295 K, with their orbits in a magnetic field, in our DFT code, in which at least one calculation stopped for want of memory: 200 s on 16 vCPUs (AMD EPYC).", "r²SCAN with spin–orbit coupling Fermi sheets at 295 K, with their orbits in a magnetic field, in our DFT code (18 atoms): 104 s on 16 vCPUs (AMD EPYC 9755).", "r²SCAN Fermi sheets at 295 K, for the sum over their triangles, in our DFT code (18 atoms): 62 s on 16 vCPUs (AMD EPYC).", "PBEsol Fermi sheets at 295 K, for the sum over their triangles, in our DFT code (18 atoms): 23 s on 16 vCPUs (AMD EPYC).", "LAK Fermi sheets at 295 K, for the sum over their triangles, in our DFT code (18 atoms): 41 s on 16 vCPUs (Intel Xeon).", "HSE06 Fermi sheets at 295 K, for the sum over their triangles, in our DFT code (18 atoms): 117 s on 16 vCPUs (AMD EPYC).", "r²SCAN with spin–orbit coupling Fermi sheets at 295 K, for the sum over their triangles, in our DFT code (18 atoms): 108 s on 16 vCPUs (AMD EPYC)."]}